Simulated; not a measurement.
{"formula": "B4C", "space_group": "R-3m", "property": "the elastic constants, and the bulk, shear and Young's moduli, in a hybrid", "method": {"name": "small strains in a hybrid, starting from the crystal as relaxed in r²SCAN0", "program": "dft", "run_in": "r²SCAN0", "as_run": ["The DFT code strained the relaxed crystal in r²SCAN0. Its stresses are corrected for a coarse k-mesh by runs of r²SCAN."], "in_general": "The crystal is strained slightly along each independent direction, in the hybrid that relaxed it and its own magnetic order. Each cell's atoms are relaxed on a coarse k-mesh, and r²SCAN's change of stress on a fine one corrects for that, except in a magnetic or correlated insulator, or where a strain nearly closes r²SCAN's gap. The moduli are Hill's means at 0 K. The DFT code relaxes the crystal and each strained cell's atoms, and gives the stresses. Our own scripts combine them and fit the constants.", "caveats": ["This is the ideal B₁₂(CCC) structure that was first published. Real boron carbide has mostly B₁₁C icosahedra and C–B–C chains, and a model of that is calculated apart."]}, "notes": ["The DFT code strained the relaxed crystal in r²SCAN0. Its stresses are corrected for a coarse k-mesh by runs of r²SCAN."], "values": {"bulk_modulus_in_GPa": 243, "shear_modulus_in_GPa": 198, "Young's_modulus_in_GPa": 467}, "structure": {"cell": {"a": 5.614, "c": 12.019}, "sites": [["B", "18h", 0.1078, 0.8922, 0.3862], ["B", "18h", 0.166, 0.834, 0.1403], ["C", "3a", 0, 0, 0], ["C", "6c", 0, 0, 0.1096]], "relaxed_in": "r²SCAN0", "starting_structure": "a calculated one from the Materials Project"}, "notes_on_the_results": {"notes": ["Elastic constants in GPa (atoms relaxed under strains of about 1%, x along a and y in the plane of a and b): C₁₁ = 545, C₁₂ = 117, C₁₃ = 74.2, C₃₃ = 570, C₄₄ = 164, C₁₄ = 20.2.", "A polycrystal, by Hill's mean: bulk modulus 243 GPa, shear modulus 198 GPa, Young's modulus 467 GPa, Poisson's ratio 0.18.", "Held at the hybrid's lattice and not its own, and with its atoms relaxed, r²SCAN gives a bulk modulus of 244 GPa and a shear modulus of 190 GPa."]}, "run_times": {"this_calculation": ["r²SCAN relaxation in a fixed cell for the elastic constants (15 atoms, 175 k-points, 4 steps): 8 s on 4 vCPUs (AMD EPYC).", "r²SCAN relaxation in a fixed cell for the elastic constants, 4 runs (15 atoms, 175 k-points): from 8 s (4 steps) to 25 s (5 steps) on 16 vCPUs, summing to 53 s.", "r²SCAN0 relaxation in a fixed cell for the elastic constants, 4 runs (15 atoms, 50 k-points): from 31 s (3 steps) to 56 s (4 steps) on 16 vCPUs, summing to 2.6 min.", "r²SCAN single point for the elastic constants, 8 runs (15 atoms): from 2 s (50 k-points) to 6 s (175 k-points) on 4 vCPUs, summing to 30 s.", "Together these used 58 vCPU-minutes."]}}